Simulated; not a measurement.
{"formula": "La2RhN3", "space_group": "Immm", "property": "surface energy and work function", "of": {"face": "(0 0 1)", "termination": "half a plane of RhN, with La at 2.00 Å beneath it as cut"}, "method": {"name": "r²SCAN on a slab", "program": "dft", "known_error": "In our r²SCAN tests, work functions were 0.2 eV too low on average and up to 0.7 (37 faces of 16 crystals), and five elements' mean surface energies within 21% of measurement; compounds' are untested."}, "notes": ["The surface stress is rough: in our test on one face of a metal, it went from 0.8 to 1.9 N/m with the mesh and the thickness.", "The cut leaves half of one plane on each side, and a face that ends in a whole plane can have very different values.", "The cut breaks 28.6 La–Rh (3.32 Å), 14.3 La–N (2.73 Å) and 7.1 Rh–N (2.19 Å) bonds per nm², for the two new faces together.", "The slab is bare and stoichiometric. A learned potential (PET-OMat) chose its cut and starting positions, from which r²SCAN relaxed it. A reconstruction may have been missed, and no other thickness was tried."], "caution": "Some of these results are doubtful; see the notes after them.", "values": {"surface_energy_J_per_m2": 1.14, "work_function_eV": 4.45, "tensile_surface_stress_averaged_over_directions_N_per_m": 2.1, "outer_atoms_move_out_from_slab_middle_A": {"Rh": -0.18, "N": -0.04}}, "structure": {"cell": {"a": 3.714, "b": 3.77, "c": 13.232}, "sites": [["La", "4i", 0, 0, 0.349], ["Rh", "2a", 0, 0, 0], ["N", "2d", 0.5, 0, 0.5], ["N", "4i", 0, 0, 0.1653]], "relaxed_in": "r²SCAN", "starting_structure": "a guess, made by putting other elements into another crystal's structure, and relaxing or resizing it with learned potentials", "slab": {"atoms": 24, "thickness_A": 13.2, "surface_cell": {"a": 3.77, "b": 7.43, "gamma": 90.0}}}, "ground_state": {"method": "r²SCAN", "program": "dft", "energy_above_hull_meV_per_atom": 0, "magnetic_order": "none"}, "notes_on_the_results": {"notes": ["The final run, on a finer mesh than the relaxation's, leaves forces of up to 0.09 eV/Å, so the moves are rough.", "Another cut of this face gives 1.18 J/m²."]}, "run_times": {"this_property": ["The learned potential PET-OMat, first guess at the structure, which DFT may not use (6 atoms): 17 s on 4 vCPUs (AMD EPYC).", "The learned potential PET-OMat, screening and relaxations of candidate slabs, 4 runs (at most 112 atoms): from 33 s (1 face) to 2.9 min (12 faces) on 16 vCPUs, summing to 5.5 min.", "r²SCAN relaxation in a fixed cell, 5 runs (cell with vacuum): from 9 s (12 atoms, 100 k-points, 4 steps) to 5.5 min (48 atoms, 30 k-points, 7 steps) on 16 vCPUs, summing to 10 min.", "r²SCAN single point (12 atoms, 225 k-points, cell with vacuum): 49 s on 4 vCPUs (Intel Xeon).", "r²SCAN single point, 9 runs: from 17 s (6 atoms, 2,280 k-points) to 3.0 min (48 atoms, 64 k-points, cell with vacuum) on 16 vCPUs, summing to 8.8 min.", "Together these used 6.7 vCPU-hours.", "These runs were for 5 cuts of its faces together."]}}